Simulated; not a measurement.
{"film": "amorphous InGaZnO₄", "defect": "one H in an oxygen vacancy", "method": "Plane-wave PAW DFT in VASP 6.6.1, with the potentials In_d, Ga_d_GW, Zn, O and H, at 450 eV, in a periodic amorphous cell of about 72 metal atoms, made self-consistent at the one k-point (¼, ¼, ¼). Each run begins with a rough one in PBEsol, which in a charged cell gives a BRMIX warning, as it starts from neutral atoms. Every run is a single point at a structure that r²SCAN relaxed in our DFT code, in a cell that a learned potential had quenched. A defect's structure is a minimum from a search about one site. It needn't be the lowest there, nor its charge the stable one. The cell has one defect for about 100 O, and a uniform background cancels any charge. Its O are matched to the perfect film's by the least movement, which also names any vacant site, and a distance from the defect is from the nearest of that site and its H. r²SCAN and LAK are meta-GGAs, and HSE06 is a screened hybrid. A hyperfine coupling, as ESR or ENDOR sees it, is between the cell's one unpaired electron and a nucleus, with the atoms at rest, scalar relativity and no spin–orbit coupling. It has an isotropic (Fermi contact) part and a dipolar one, and its principal values include both. The core's polarisation is included for O, and left out for the metals. The nuclear g-factors are 5.586 for ¹H, −0.758 for ¹⁷O, 1.231 for ¹¹⁵In, 1.344 for ⁶⁹Ga and 0.350 for ⁶⁷Zn, from PySCF's table. An atom's spin is that within its own sphere, so the atoms' spins add up to less than one, and H's small sphere holds only about 37% of a neutral H atom's. The spread is the share of the atoms over which the spin lies, by the participation ratio of their spins' sizes. The pattern's standard deviation is that in field of all the ESR lines together, resolved splittings included, from the couplings of all the cell's In, Ga and H, taken as those isotopes, over all directions, at a g of 2 and in a much greater field. It isn't one line's width, and where one nucleus gives most of it, ESR may see separate lines. In, Ga and Zn count as bonded to O within 2.65, 2.35 and 2.5 Å, and to H within 2.45, 2.2 and 2.25, and H to O within 1.3.", "film's_making": "The film is modelled by 8 cubic, periodic and stoichiometric cells of 168 atoms, with no surface and no hydrogen of their own. A learned potential cooled each from a melt, at 10 K/ps from 1,900 to 700 K, at no pressure. r²SCAN relaxed the cells to zero pressure, though a cube keeps a shear stress of about 1 GPa, and aged them: it put a vacancy (neutral, and +2) or a proton at each O, or a hydride beside each metal atom, relaxed, undid that and relaxed again, and kept any form that was over 0.04 eV lower with no O–O or metal–metal bond. A wider search can still find lower ones. A sputtered or ALD film isn't made so, and its structure may differ.", "known_errors": "Such a form is almost never the stable one, and many sites have none. Of about 2,100, 99% lay over the mean of the two neighbouring charges in HSE06, and a neutral H atom by 1.7 to 3.2 eV. In eight small radicals in r²SCAN, each element's largest principal values were on average within 3% of those of PySCF with all electrons. In another, whose spin lies in a p orbital of O, r²SCAN's isotropic part there was 50% too large, and HSE06's 4%. At a Zn with spin in its d shell, the core's term that is left out can exceed the isotropic coupling. In six defects' cells in r²SCAN, four k-points moved the largest isotropic coupling by at most 3%, though in three the gap closed, so a larger cell, which wasn't tried, might not hold the electron so. LAK's and HSE06's values are at r²SCAN's structure, and would differ at their own. No second code has repeated a film.", "lab_check": "Against the largest principal values at ten nuclei, of interstitial Zn in ZnSe, H in CaF₂, muonium in MgO and the radicals ZnH, GaO and InO, HSE06's median miss was 5%, with eight within 30%, which passes our bars of 15% and three quarters. r²SCAN's was 5%, and LAK's 6%. But the only Ga and In among them, in GaO and InO, were 46 and 68% too small in HSE06, 30 and 44% in r²SCAN, and 10 and 12% in LAK. We found no measured coupling of a vacancy, or in a film.", "series": "Hyperfine couplings: single H atoms in oxygen vacancies in amorphous InGaZnO₄", "cell": {"name": "cell 8, site 101", "atoms_with_no_defect": "In24 Ga24 Zn24 O96", "side_Å": 12.92, "film's_density_g/cm³": 5.84}, "charge": "0", "hydrogen_is": "H on metal", "metals_about_the_vacant_site_in_the_perfect_film": "In2Zn2", "atoms_within_4_Å_of_the_defect_or_described_below,_by_their_numbers_in_this_cell,_xyz_in_Å": "the vacant site: -1.94 0.58 -1.40; H 167: 0.00 0.00 0.00; Zn 69: -1.11 -1.23 -0.10; Zn 62: -0.74 1.14 1.20; O 115: -0.17 2.24 -0.33; Zn 67: 1.57 -1.57 0.63; Zn 48: 1.84 1.41 -0.18; In 20: -1.74 -0.58 -3.42; Zn 59: -0.87 2.60 -2.11; O 149: 1.24 -1.66 -1.32; O 132: -2.20 -0.18 1.27; O 142: -1.11 1.44 -3.72; O 130: 2.28 0.15 1.27; O 74: -3.80 0.52 -3.25; O 96: -0.13 -2.22 1.40; O 114: -1.64 -2.01 -1.76; O 85: -2.82 3.15 -1.38; In 11: -4.45 1.73 -1.53; O 126: -5.04 -0.32 -1.12; O 110: 0.11 1.84 2.74; Zn 64: -1.43 -1.51 2.73; O 164: -4.39 1.93 0.60; O 116: 3.05 0.60 -1.58; Zn 51: 1.87 1.17 2.85; Ga 42: -3.84 0.51 1.71; Ga 46: 2.62 -1.05 -2.34; Zn 57: -3.05 3.52 0.60; Zn 54: -3.28 1.74 -4.71; Ga 40: -5.32 -0.66 -2.99; In 21: 0.27 -3.28 -2.18; In 22: -1.47 -2.88 -5.95; Ga 28: 1.43 -2.27 -4.93; O 80: -0.29 -2.04 -4.11", "about_this_form": ["In r²SCAN this form's highest filled level lies over the conduction edge or within 0.3 eV of it, so in a larger cell the band may take its electrons.", "The perfect film here is a lower form of the cell, to which the search for this defect led."], "electrons": "one more than O²⁻, OH⁻, H⁻ and H₂ need", "spin's_spread": {"r²SCAN": 0.06, "LAK": 0.052, "HSE06": 0.041}, "atom_with_the_most_spin_in_its_sphere": {"r²SCAN": "In 20", "LAK": "In 20", "HSE06": "In 20"}, "nuclei,_which_are_any_H_and_the_atoms_with_the_most_spin_or_contact_density": [{"nucleus": "¹H of atom 167", "neighbours_(and_how_many_O_each_metal_has)": "Zn at 1.66 Å (3 O), Zn at 1.81 Å (3 O); nearest O at 2.27 and 2.46 Å", "spin_in_s,_p_and_d": {"r²SCAN": "0.006 0.000 0.000", "LAK": "0.005 0.000 0.000", "HSE06": "0.004 0.000 0.000"}, "isotropic_coupling_MHz": {"r²SCAN": 22.7, "LAK": 18.5, "HSE06": 14.7}, "principal_values_MHz": {"r²SCAN": [22.2, 22.3, 23.6], "LAK": [17.9, 18.1, 19.4], "HSE06": [14.1, 14.2, 15.7]}}, {"nucleus": "¹¹⁵In of atom 20", "neighbours": "O at 2.13, 2.18, 2.20 and 2.33 Å; nearest metal Zn at 3.07 Å", "from_the_defect_Å": 2.33, "in_the_perfect_film": "O at 2.08, 2.13, 2.14, 2.21 and 2.24 Å; nearest metal Zn at 3.01 Å", "moved_from_there_Å": 0.25, "spin_in_s,_p_and_d": {"r²SCAN": "0.161 0.026 0.007", "LAK": "0.177 0.031 0.004", "HSE06": "0.203 0.025 0.009"}, "isotropic_coupling_MHz": {"r²SCAN": 5225, "LAK": 5445, "HSE06": 5976}, "principal_values_MHz": {"r²SCAN": [5192, 5199, 5284], "LAK": [5402, 5410, 5522], "HSE06": [5938, 5945, 6044]}}, {"nucleus": "¹⁷O of atom 80", "neighbours_(and_how_many_O_each_metal_has)": "Ga at 1.92 Å (5 O), In at 2.18 Å (4 O), In at 2.35 Å (6 O), In at 2.36 Å (6 O)", "from_the_defect_Å": 4.12, "in_the_perfect_film": "Ga at 1.98 Å (5 O), In at 2.14 Å (5 O), In at 2.26 Å (6 O), In at 2.56 Å (6 O)", "moved_from_there_Å": 0.25, "spin_in_s,_p_and_d": {"r²SCAN": "0.013 0.045 0.000", "LAK": "0.013 0.052 0.000", "HSE06": "0.015 0.047 0.000"}, "isotropic_coupling_MHz": {"r²SCAN": -121, "LAK": -127, "HSE06": -139}, "principal_values_MHz": {"r²SCAN": [-112, -112, -138], "LAK": [-117, -118, -145], "HSE06": [-128, -129, -159]}}, {"nucleus": "¹⁷O of atom 74", "neighbours_(and_how_many_O_each_metal_has)": "Ga at 1.94 Å (5 O), Zn at 1.97 Å (4 O), In at 2.20 Å (5 O), In at 2.33 Å (4 O)", "from_the_defect_Å": 2.62, "in_the_perfect_film": "Ga at 1.92 Å (5 O), Zn at 2.01 Å (4 O), In at 2.24 Å (5 O), In at 2.26 Å (6 O)", "moved_from_there_Å": 0.3, "spin_in_s,_p_and_d": {"r²SCAN": "0.010 0.037 0.000", "LAK": "0.010 0.043 0.000", "HSE06": "0.012 0.039 0.000"}, "isotropic_coupling_MHz": {"r²SCAN": -95, "LAK": -97, "HSE06": -107}, "principal_values_MHz": {"r²SCAN": [-87, -87, -109], "LAK": [-89, -90, -112], "HSE06": [-99, -99, -124]}}, {"nucleus": "⁶⁹Ga of atom 28", "neighbours": "O at 1.88, 1.92, 1.98, 2.03 and 2.04 Å; nearest metal Zn at 3.06 Å", "from_the_defect_Å": 5.62, "in_the_perfect_film": "O at 1.89, 1.98, 1.98, 2.01 and 2.03 Å; nearest metal Zn at 3.07 Å", "moved_from_there_Å": 0.11, "spin_in_s,_p_and_d": {"r²SCAN": "0.008 0.003 0.001", "LAK": "0.008 0.004 0.001", "HSE06": "0.008 0.004 0.001"}, "isotropic_coupling_MHz": {"r²SCAN": 171, "LAK": 164, "HSE06": 166}, "principal_values_MHz": {"r²SCAN": [168, 168, 176], "LAK": [161, 161, 170], "HSE06": [162, 163, 172]}}, {"nucleus": "¹¹⁵In of atom 22", "neighbours": "O at 2.11, 2.14, 2.23, 2.24, 2.28 and 2.35 Å; nearest metal Ga at 3.03 Å", "from_the_defect_Å": 5.74, "in_the_perfect_film": "O at 2.09, 2.12, 2.22, 2.26, 2.28 and 2.31 Å; nearest metal Ga at 3.07 Å", "moved_from_there_Å": 0.04, "spin_in_s,_p_and_d": {"r²SCAN": "0.008 0.002 0.001", "LAK": "0.007 0.002 0.001", "HSE06": "0.008 0.003 0.001"}, "isotropic_coupling_MHz": {"r²SCAN": 246, "LAK": 199, "HSE06": 237}, "principal_values_MHz": {"r²SCAN": [242, 242, 254], "LAK": [195, 195, 208], "HSE06": [232, 232, 247]}}, {"nucleus": "¹¹⁵In of atom 11", "neighbours": "O at 2.09, 2.15, 2.17, 2.17 and 2.20 Å; nearest metal Ga at 2.93 Å", "from_the_defect_Å": 2.76, "in_the_perfect_film": "O at 2.17, 2.18, 2.19, 2.21, 2.26 and 2.29 Å; nearest metal Ga at 2.97 Å", "moved_from_there_Å": 0.47, "spin_in_s,_p_and_d": {"r²SCAN": "0.007 0.002 0.000", "LAK": "0.007 0.002 0.000", "HSE06": "0.008 0.002 0.000"}, "isotropic_coupling_MHz": {"r²SCAN": 234, "LAK": 202, "HSE06": 212}, "principal_values_MHz": {"r²SCAN": [232, 232, 239], "LAK": [199, 200, 208], "HSE06": [209, 210, 218]}}, {"nucleus": "¹¹⁵In of atom 21", "neighbours": "O at 2.07, 2.16, 2.18, 2.19, 2.33 and 2.36 Å; nearest metal Ga at 3.15 Å", "from_the_defect_Å": 3.94, "in_the_perfect_film": "O at 2.12, 2.15, 2.17, 2.19, 2.19 and 2.56 Å; nearest metal Ga at 3.19 Å", "moved_from_there_Å": 0.13, "spin_in_s,_p_and_d": {"r²SCAN": "0.007 0.001 0.001", "LAK": "0.007 0.000 0.000", "HSE06": "0.007 0.001 0.001"}, "isotropic_coupling_MHz": {"r²SCAN": 220, "LAK": 186, "HSE06": 209}, "principal_values_MHz": {"r²SCAN": [218, 219, 222], "LAK": [184, 185, 188], "HSE06": [208, 208, 212]}}], "ESR_pattern's_standard_deviation_mT": {"whole": {"r²SCAN": 538.6, "LAK": 560.3, "HSE06": 614.9}, "without_the_nucleus_that_adds_most": {"r²SCAN": 51.7, "LAK": 42.2, "HSE06": 46.5}}, "run_times": ["r²SCAN single point with spin, and hyperfine couplings, in VASP (168 atoms): 2,779 s on 16 vCPUs (AMD EPYC).", "LAK single point with spin, and hyperfine couplings, in VASP (168 atoms): 2,373 s on 16 vCPUs (Intel Xeon).", "HSE06 single point with spin, and hyperfine couplings, in VASP (168 atoms): 4,427 s on 32 vCPUs (AMD EPYC)."]}